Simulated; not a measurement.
{"formula": "YTiAsO", "space_group": "P4/nmm", "property": "optical response and colour of a metal", "method": {"name": "r²SCAN", "program": "dft", "known_error": "In our tests on 21 metals, its reflectance near 633 nm missed the measured one by 4 percentage points in the median, but by 19 to 28 in copper, TiN and AuAl₂, and in an earlier test by 38 in VN."}, "notes": ["The spectrum is that of independent particles, without local fields or spin–orbit coupling. The free electrons' damping isn't calculated, but taken as 0.1 eV. The transitions between bands are smeared by 0.1 eV, and their lifetimes, which would smooth peaks and dips, are left out.", "A reflectance is a flat surface's at normal incidence, and the colour is that of its mirror reflection in daylight. They and ε are means over polarisations. The film is free-standing and has that mean ε, and the sunlight is AM1.5G. The sphere is far smaller than the wavelength, and a value for a range is a mean over photon energy.", "The lowest plasmon is taken as the first energy at which ε₁ rises through zero with an ε₂ under 2, or under 5 if that zero is sharp. The strongest peak of energy loss can lie far higher."], "structure": {"origin_choice": 2, "cell": {"a": 4.01, "c": 8.683}, "sites": [["Y", "2c", 0.25, 0.25, 0.3793], ["Ti", "2a", 0.75, 0.25, 0], ["As", "2c", 0.25, 0.25, 0.8193], ["O", "2b", 0.75, 0.25, 0.5]], "relaxed_in": "r²SCAN", "starting_structure": "a calculated one from the Open Quantum Materials Database"}, "values": {"unscreened_plasma_energy_of_free_electrons_eV": 3.25, "least_unscreened_plasma_energy_over_polarisations_eV": 0.4, "polarisation_of_plasmon_and_onset": "across c", "lowest_plasmon_eV": 1.27, "interband_onset_eV": 0.32, "width_of_clear_window_above_plasmon_eV": 0.05, "reflectance_percent": {"450 nm": 33, "550 nm": 27, "633 nm": 25, "650 nm": 25}, "permittivity_at_633_nm": {"ε1": 7.3, "ε2": 3.8}, "interband_ε2": {"0.5 eV": 12, "0.75 eV": 6.2, "1 eV": 0.9, "1.25 eV": 0.39, "1.5 eV": 2.4, "2 eV": 3.7, "3 eV": 7.1, "5 eV": 8.6}, "colour_CIELAB": {"L*": 59, "a*": -1, "b*": -8, "C*": 8}, "sunlight_absorbed_by_an_opaque_piece_percent": 65, "daylight_through_a_10_nm_film_percent": 60, "width_of_hyperbolic_range_eV": 0.92, "absorption_of_a_small_sphere_in_water_um2_per_um3": {"400 to 700 nm": 9.2, "700 to 1350 nm": 11}, "mean_interband_ε2_from_800_to_2500_nm": 4.1}, "ground_state": {"method": "r²SCAN", "program": "dft", "energy_above_hull_meV_per_atom": 110, "magnetic_order": "none"}, "notes_on_the_results": {"notes": ["The free electrons' plasma energy is 3.25 eV (4.0 across c and 0.4 along c). The plasmon is given for light polarised across c, where the crystal conducts best. With the transitions between bands, the lowest plasmon lies at 1.27 eV, where that polarisation's ε₁ rises through zero and ε₂, with the free electrons' part, is 1.4. By axis, the lowest plasmons are: 1.27 eV across c and 7.66 eV along c.", "Up to 8 eV, the mean ε₂ of the transitions between bands has 5 peaks, of which the lowest in energy and the most prominent are 15 at 0.6 eV, 9.6 at 3.3 eV, 9.4 at 4.7 eV and 10 at 6.1 eV. For light polarised across c, the ε₂ of the transitions between bands first reaches 1 at 0.32 eV. It stays under 1 from the plasmon up to 1.32 eV, which is a clear window of 0.05 eV, less than the transitions are smeared by.", "At 633 nm, depending on the polarisation, it reflects 23% across c and 30% along c, a contrast of 8 points by the unrounded values.", "Between 0.5 and 5 eV, a small sphere of it in water absorbs with its most prominent peak at 1.16 eV, where its cross-section for each volume is 57 μm² per μm³ and ε is −3.5 + 1.5i for the polarisation that absorbs most. The sphere's plasmon needs ε₁ near −3.5 and a small ε₂.", "From 0.3 eV, the lowest energy that is looked at, to 1.22 eV the crystal is hyperbolic: ε₁ is negative for one polarisation and positive for another, and in both larger in size than ε₂. The loss matters least at 1.00 eV, where ε is −9.9 + 2.8i across c and 7.9 + 0.21i along c. Its upper end is set by the negative ε₁, and just beyond it ε is −1.2 + 1.3i across c."]}, "run_times": {"this_property": ["r²SCAN single point with independent-particle optics (8 atoms, 432 k-points, 108 bands, k·p interpolation between the k-points): 59 s on 4 vCPUs (AMD EPYC)."]}}